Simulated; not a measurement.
{"formula": "NaLi3SiO4", "space_group": "I4_1/a", "property": "point defect", "of": {"defect": "O vacancy", "site": ["O", "16f", 0.0951, 0.4138, 0.453]}, "method": {"name": "DD-RSH-CAM supercell at one k-point, with the atoms held where r²SCAN left them after a search in PBEsol, and corrected for its size", "program": "VASP 6.6.1, with our DFT code for the band gap and the permittivities, and pydefect 0.10.1 for the correction", "known_error": "Seven anion vacancies' levels were 0.2 eV from measured ones on average."}, "notes": ["Only the nearest neighbours are listed, so longer bonds may be left out.", "In our tests on nine oxides of Zn, Cd or main-group metals, DD-RSH-CAM's gap was always wider than the measured one, by 0.7 eV on average. So this gap may be too wide, and levels may lie nearer one edge or both than is given.", "The remaining notes are on the crystal's structure and ground state.", "The gap in r²SCAN is typically 20 to 30% too narrow, by our tests."], "caution": "Some of these results are doubtful; see the notes after them.", "structure": {"origin_choice": 2, "cell": {"a": 10.731, "c": 12.571}, "sites": [["Na", "16f", 0.2214, 0.0136, 0.4046], ["Li", "16f", 0.0003, 0.385, 0.3212], ["Li", "16f", 0.0201, 0.092, 0.056], ["Li", "16f", 0.03, 0.0895, 0.5632], ["Si", "16f", 0.0383, 0.0691, 0.8054], ["O", "16f", 0.0397, 0.3982, 0.9138], ["O", "16f", 0.0519, 0.4234, 0.7009], ["O", "16f", 0.0829, 0.4235, 0.1834], ["O", "16f", 0.0951, 0.4138, 0.453]], "relaxed_in": "r²SCAN", "starting_structure": "a measured one from the Crystallography Open Database"}, "values": {"host_band_gap_eV": 9.23, "stable_charges": [2, 0], "further_charges_may_be_stable": true, "transition_levels": [{"charges": "+2/0", "above_valence_band_eV": 5.71, "below_conduction_band_eV": 3.52}]}, "ground_state": {"method": "r²SCAN", "program": "our DFT code", "energy_above_hull_meV_per_atom": 0, "magnetic_order": "none"}, "notes_on_the_results": {"notes": ["Charges from +2 to 0 were calculated, in a supercell of 72 atoms whose images lie 9.9 Å apart. There, at one mean-value k-point, away from Γ, VASP relaxed about 15 defect structures with PBEsol, and then, with r²SCAN, the best at each charge that the defect held. A relaxation stops, often at its first step in the second functional, once it is predicted to gain under 4 meV more in the first or 8 meV in the second, and that gain is counted. One that runs out of steps may have up to 50 meV left. The size correction (after Kumagai and Oba) uses a static permittivity of 7.4 to 8.1 by axis. Of three sites it is on the one that is lowest at a charge of +2, by 0.03 and 0.19 eV in PBEsol. Its other charges were started only there, and on another site its levels may differ. Of the four sites that O has, only three were calculated.", "VASP then ran DD-RSH-CAM on three of the defect's structures and on the perfect cell, with the atoms held. Those are the states that were stable in r²SCAN or might become so, and the hybrid hasn't tested any other charge. The valence-band top is the perfect cell's highest level, moved by r²SCAN's step from its k-point to the true top, and the gap of 9.2 eV is DD-RSH-CAM's by our DFT code. DD-RSH-CAM's share of exact exchange falls from 100% at short range to 40% at long range, which is the inverse of the crystal's electronic permittivity, and is half way between at 0.4 Å.", "As the Fermi level rises through the gap, the defect's charge goes from +2 to 0. (+2/0) lies 5.71 eV above the valence-band top and 3.52 eV below the conduction-band bottom. It takes more than one electron at once (negative U), and there the charge +1 lies 0.57 eV higher. No negative state was found to be stable in the gap.", "Counting from the valence-band top, the study from r²SCAN's energies, in HSE06's gap of 6.5 eV, has (+2/0) at 3.56 eV. That puts (+2/0) 2.91 eV below HSE06's conduction-band bottom.", "At a charge of +2, one O atom nearby moves 2.5 Å, to lie between two empty sites, and then has 1 Si at 1.62 Å and 3 Li at 1.87 to 1.94 Å, while one other O atom moves 2.4 Å towards the site. At a charge of 0, its nearest Si (at first 1.63 Å away) moves about 0.15 Å inwards, and its 2 nearest Li (at first 1.93 to 1.97 Å away) move about 0.05 Å outwards.", "At a charge of 0, DD-RSH-CAM leaves a force of 1.1 eV/Å, net of any in the perfect cell, on an atom, so that state might gain up to some tenths of an eV by relaxing.", "Where this defect's charge is +2, an atom has left its site, or a carrier lies some way off, so the defect has no clear centre. The size correction's point charge is then put at whichever of several places, among the defect's parts, makes the correction largest. One point charge describes so extended a defect only roughly, so that energy and its levels are less sure.", "No run was made at a negative charge, since the search stops where PBEsol shows no level of the defect's own for more electrons, so such a state isn't ruled out.", "At +2 the search also started with the cation that has lost its O bonded to another anion nearby. The sites were compared without such starts, which only the reported one had. Where that left a charge with several likely forms, r²SCAN relaxed each, and chose among them. A lower form that none of the starts leads to isn't ruled out."]}, "run_times": {"this_property": ["Our DFT code, r²SCAN DFPT permittivity and Born charges with their ground state (72 atoms, 16 k-points, further k-points of its own for the field's response): 20 s on 16 vCPUs (AMD EPYC).", "Our DFT code, RPA@r²SCAN dielectric matrix at one q-point with its ground state (72 atoms, 1 k-point, 3,019 empty bands, 100 eV screening cutoff): 2.6 min on 16 vCPUs (AMD EPYC).", "Our DFT code, DD-RSH-CAM single point (72 atoms, 2×2×2 k-mesh): 3.6 min on 16 vCPUs (Intel Xeon).", "Our DFT code, DD-RSH-CAM's screened stand-in single point with band energies (72 atoms, 2×2×2 k-mesh, bands at 2 k-points): 5.0 min on 16 vCPUs (Intel Xeon).", "Our DFT code, r²SCAN single point (72 atoms, 16 k-points): 7 s on 16 vCPUs (AMD EPYC).", "Our DFT code, HSE06 single point with band energies (72 atoms, 2×2×2 k-mesh, bands at 2 k-points): 4.9 min on 16 vCPUs (AMD EPYC).", "Our DFT code, r²SCAN single point with band energies (72 atoms, 3×3×3 k-mesh, bands at 4 k-points): 11 s on 16 vCPUs (AMD EPYC).", "Our DFT code, r²SCAN DFPT Γ-point phonons, permittivity and Born charges with their ground state (72 atoms, 16 k-points, further k-points of its own for the field's response): 4.5 min on 16 vCPUs (AMD EPYC).", "pydefect, finite-size charge corrections, 17 runs: 2 to 4 s each on 4 vCPUs, summing to 52 s.", "Its runs, timed or not, include those on the perfect crystal, and the semilocal search for the defect's structures."]}}